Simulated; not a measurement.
{"formula": "Ta2Rh2InSb", "space_group": "I-42d", "property": "Seebeck coefficient against doping and temperature", "of": {"carriers": "holes"}, "method": {"name": "Boltzmann equation at a constant relaxation time, on HSE06's bands with spin–orbit coupling, as our own script fitted them to its levels and r²SCAN's", "program": "The DFT code and BoltzTraP2 26.3.1", "known_error": "In our tests on 16 doped crystals with gaps under 1 eV in r²SCAN, it missed 66 measured coefficients by 20 μV/K in the median, and nine in ten by under 70."}, "notes": ["In an intermetallic compound of a transition metal, HSE06 can make the gap far too wide.", "Each mass is that of one parabolic band with as many holes and the same conductivity or Seebeck coefficient.", "The values without an axis are for grains of all orientations side by side.", "While one sign of carrier conducts, the coefficient depends on how the relaxation time changes with energy, and not on its length. The second set of values has scattering in proportion to the density of states, which in doped crystals missed measurements by more, nearly always falling short, and sometimes had the wrong sign.", "Doping only moves the Fermi level in the static crystal's bands, which is crude at 10²¹ per cm³. Phonon drag and polarons are left out, and whether the crystal can be so doped or so heated isn't calculated.", "The remaining notes are on the crystal's structure and ground state.", "In an intermetallic compound, boride, carbide or silicide of a transition metal, the gap in r²SCAN can be too wide as well as too narrow."], "caution": "Some of these results are doubtful; see the notes after them.", "structure": {"cell": {"a": 6.15, "c": 12.325}, "sites": [["Ta", "8c", 0, 0, 0.2463], ["Rh", "8d", 0.2592, 0.25, 0.125], ["In", "4a", 0, 0, 0], ["Sb", "4b", 0, 0, 0.5]], "relaxed_in": "r²SCAN", "starting_structure": "a calculated one from the Open Quantum Materials Database"}, "values": {"net_doping_per_cm3": [1e+18, 1e+19, 1e+20, 1e+21], "seebeck_coefficient_microvolt_per_K": {"300 K": [486, 294, 134, 49], "600 K": [615, 418, 234, 103], "900 K": [687, 507, 315, 155]}, "seebeck_coefficient_with_scattering_by_density_of_states_microvolt_per_K": {"300 K": [395, 206, 62, -16], "600 K": [515, 318, 136, 0], "900 K": [575, 399, 207, 42]}, "seebeck_coefficient_by_axis_microvolt_per_K": {"a": {"300 K": [486, 294, 134, 48], "600 K": [614, 417, 233, 99], "900 K": [686, 503, 311, 149]}, "c": {"300 K": [489, 296, 132, 65], "600 K": [629, 433, 252, 154], "900 K": [690, 554, 365, 218]}}, "conductivity_over_relaxation_time_1e18_per_ohm_m_s": {"300 K": [0.05, 0.49, 4.3, 24], "600 K": [0.035, 0.34, 3.1, 19], "900 K": [0.022, 0.21, 2.0, 15]}, "conductivity_over_relaxation_time_by_axis_1e18_per_ohm_m_s": {"a": {"300 K": [0.07, 0.69, 6.0, 34], "600 K": [0.048, 0.48, 4.4, 27], "900 K": [0.03, 0.3, 2.8, 20]}, "c": {"300 K": [0.01, 0.1, 0.9, 4.6], "600 K": [0.0073, 0.072, 0.67, 4.6], "900 K": [0.0055, 0.052, 0.51, 4.2]}}, "undoped_seebeck_coefficient_microvolt_per_K": {"600 K": -158, "900 K": -199}, "undoped_seebeck_coefficient_with_scattering_by_density_of_states_microvolt_per_K": {"600 K": -292, "900 K": -295}, "undoped_seebeck_coefficient_by_axis_microvolt_per_K": {"a": {"600 K": 6, "900 K": -98}, "c": {"600 K": -839, "900 K": -590}}, "undoped_conductivity_over_relaxation_time_1e18_per_ohm_m_s": {"600 K": 4.5e-05, "900 K": 0.0045}, "undoped_conductivity_over_relaxation_time_by_axis_1e18_per_ohm_m_s": {"a": {"600 K": 5.4e-05, "900 K": 0.0054}, "c": {"600 K": 2.6e-05, "900 K": 0.0028}}, "undoped_carriers_of_each_sign_per_cm3": {"600 K": 560000000000000.0, "900 K": 7.9e+16}, "fermi_level_below_the_valence_band_top_eV": {"300 K": [-0.07, -0.01, 0.07, 0.22], "600 K": [-0.23, -0.11, 0.02, 0.19], "900 K": [-0.43, -0.26, -0.07, 0.13]}, "conductivity_mass_in_electron_masses": {"300 K": [0.56, 0.57, 0.65, 1.2], "600 K": [0.82, 0.82, 0.9, 1.5], "900 K": [1.3, 1.3, 1.4, 1.9]}, "seebeck_mass_in_electron_masses": {"300 K": [0.94, 0.97, 1.1, 1.6], "600 K": [1.3, 1.3, 1.4, 1.9], "900 K": [1.7, 1.7, 1.8, 2.1]}, "highest_power_factor_over_relaxation_time_1e10_W_per_m_K2_s": {"300 K": 7.7, "600 K": 22, "900 K": 35}, "doping_at_that_power_factor_per_cm3": {"300 K": 1e+20, "600 K": 5e+20, "900 K": 1e+21}, "seebeck_coefficient_at_that_power_factor_microvolt_per_K": {"300 K": 119, "600 K": 138, "900 K": 155}, "gap_of_these_bands_eV": 1.21}, "ground_state": {"method": "r²SCAN", "program": "dft", "energy_above_hull_meV_per_atom": 19, "magnetic_order": "none"}, "notes_on_the_results": {"notes": ["The bands are r²SCAN's, corrected by a fit to HSE06's own levels at 35 k-points. Near the edges the fit misses a point that is left out of it by about 4 meV, on average.", "The bands have a gap of 1.21 eV, against a gap of 0.86 eV in r²SCAN with spin–orbit coupling.", "Within 0.3 eV of their top, the valence bands have maxima at Γ (one valley), at Γ (one valley, 0.03 eV lower), at a point near k = (0.07, 0, 0.99) (one valley, in one spin–orbit branch, 0.17 eV lower) and at Γ (one valley, 0.26 eV lower). Here k is in the reciprocal axes of the conventional cell. Valleys with a barrier of under 15 meV between them count as one. Where the coupling parts the spins, a valley that is named for a point may lie beside it. Where two bands cross, the interpolation can make the crossing look like a valley.", "The sums count the calculated bands' states within 1.2 eV of the band edges, with BoltzTraP2's limit on the Fermi function's argument (fd._FD_XMAX) set to 60. For the second set, our script finds the mean squared velocity at each energy in bins of 0.005 meV, on up to eight randomly shifted k-meshes.", "BoltzTraP2 interpolated the bands from 106 k-points that symmetry leaves distinct, and misses further points near the edges by about 3 meV. As a check, the sums were repeated with those further points in the interpolation, with other random shifts. That changes the given tables of Seebeck coefficients and conductivities by 4% or less, with a coefficient's size taken as at least 86 μV/K and at most 500.", "The undoped crystal's own electrons and holes change the coefficient by 10 μV/K or more up to 10¹⁸ per cm³ at 900 K, and the second set's often at heavier doping and lower temperature too. Those values hang on the gap, and on giving electrons and holes the same relaxation time.", "The undoped values hang on the gap, and the coefficient above all on the assumption that electrons and holes have the same relaxation time. At 600 and 900 K they hold only for a perfect crystal, since a real one's defects can outnumber so few carriers. At 300 K so few carriers cross the gap that they aren't given.", "The highest power factor is sought among the dopings of 10¹⁷ to 10²¹ per cm³ that give the coefficient the carriers' own sign, and leave the Fermi level within 0.5 eV of the gap. At 900 K it is still rising at one of those limits."]}, "run_times": {"this_property": ["r²SCAN+SOC single point with band energies, 6 runs (12 atoms, 75 k-points): from 13 s (bands at 12 k-points) to 50 s (bands at 27 k-points) on 16 vCPUs, summing to 3.0 min.", "Gaussian-process model of a hybrid's correction to the bands, 3 runs: 1 to 2 s each on 4 vCPUs (AMD EPYC), summing to 5 s.", "HSE06+SOC single point with band energies, 3 runs (12 atoms, 16 k-points, light settings): from 2.5 min (bands at 12 k-points) to 6.0 min (bands at 9 k-points) on 16 vCPUs, summing to 13 min.", "BoltzTraP2, band interpolation and Boltzmann transport, 2 runs (12 atoms, 32 bands): 24 s (130 irreducible k-points) and 25 s (106 irreducible k-points) on 4 vCPUs (AMD EPYC).", "BoltzTraP2, band interpolation and search for valleys (12 atoms, 32 bands, 106 irreducible k-points): 4 s on 4 vCPUs (AMD EPYC).", "Together these used 4.4 vCPU-hours."]}}